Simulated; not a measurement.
{"formula": "PbZrO4", "space_group": "I4_1md", "property": "elastic stiffness", "method": {"name": "r²SCAN, from the stresses under strains of about 1% with the atoms relaxed, at 0 K", "program": "dft", "known_error": "In our tests of r²SCAN on semiconductors and insulators without moments, the bulk modulus was typically 6% from the measured one (167 crystals), and the shear modulus 4%, mostly too high (57)."}, "notes": ["The constants are the independent ones, in Voigt's notation, with x along a and y in the plane of a and b.", "The first three moduli are a polycrystal's, as Hill's means of Reuss's and Voigt's bounds, and they give the sound speeds and the Debye temperature. The hydrostatic bulk modulus is a single crystal's, in the limit of zero pressure. The minimum conductivity is Cahill's estimate of what vibrations alone would carry in the same solid fully disordered, at high temperature, and isn't the crystal's.", "An elastically stable crystal can still have unstable vibrations.", "The values leave out spin–orbit coupling.", "The remaining notes are on the crystal's structure and ground state.", "The gap in r²SCAN is typically 20 to 30% too narrow, by our tests."], "caution": "Some of these results are doubtful; see the notes after them.", "structure": {"cell": {"a": 6.94, "c": 6.709}, "sites": [["Pb", "4a", 0, 0, 0], ["Zr", "4a", 0, 0, 0.4937], ["O", "8b", 0, 0.3033, 0.5061], ["O", "8b", 0, 0.3074, 0.9905]], "relaxed_in": "r²SCAN", "starting_structure": "a calculated one from the Alexandria database"}, "values": {"bulk_modulus_GPa": 178, "shear_modulus_GPa": 72.3, "young_modulus_GPa": 191, "poisson_ratio": 0.32, "elastically_stable": true, "elastic_constants_GPa": {"C11": 350, "C12": 10.3, "C13": 145, "C33": 337, "C44": 72.9, "C66": 28.1}, "density_g_per_cm3": 7.45, "hydrostatic_bulk_modulus_GPa": 175, "bulk_modulus_bounds_GPa": [175, 182], "shear_modulus_bounds_GPa": [60.6, 84.0], "universal_anisotropy_index": 2.0, "bulk_over_shear_modulus": 2.47, "young_moduli_along_x_y_z_GPa": [279, 279, 221], "linear_compressibilities_along_x_y_z_per_TPa": [2.41, 2.41, 0.9], "longitudinal_sound_speed_km_per_s": 6.07, "transverse_sound_speed_km_per_s": 3.11, "mean_sound_speed_km_per_s": 3.49, "debye_temperature_K": 437, "minimum_lattice_thermal_conductivity_W_per_m_K": 1.2}, "ground_state": {"method": "r²SCAN", "program": "dft", "energy_above_hull_meV_per_atom": 67, "magnetic_order": "none"}, "notes_on_the_results": {"notes": ["The crystal is so anisotropic that its polycrystal's shear modulus, and what follows from that, is only a rough guide.", "The remaining notes are on the crystal's structure and ground state.", "Another structure of this formula, one built by analogy with a form of ZrGeO₄, in space group I4_1/a, lies 20 meV per atom below the crystal."]}, "run_times": {"this_property": ["r²SCAN relaxation in a fixed cell for the elastic constants, 4 runs (12 atoms, 5×5×5 k-mesh): from 11 s (5 steps) to 20 s (6 steps) on 16 vCPUs (AMD EPYC), summing to 59 s.", "r²SCAN relaxation in a fixed cell for the elastic constants (12 atoms, 5×5×5 k-mesh, 2 steps): 16 s on 4 vCPUs (AMD EPYC).", "Together these used 17 vCPU-minutes."]}}